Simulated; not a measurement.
{"formula": "Sn3GeSe4", "space_group": "Pm", "property": "piezoelectric response", "method": {"name": "r²SCAN+rVV10, from the Berry phases and stresses of strained cells, the Born charges and the vibrations at Γ, at 0 K, with the response to a field in r²SCAN", "program": "dft", "known_error": "In our tests of r²SCAN on three crystals like wurtzite, d₃₃ was 2 to 20% from the measured one, and a soft crystal's coefficients, or those whose electrons' and atoms' parts largely cancel, can be much further off."}, "notes": ["The coefficients are the independent ones of one domain, in Voigt's notation, with x along a and y in the plane of a and b. e is for a held strain, and d for a free crystal. Both change sign in the inverted crystal.", "The values leave out spin–orbit coupling."], "caution": "Some of these results are doubtful; see the notes after them.", "values": {"largest_longitudinal_e_C_per_m2": 0.41, "largest_longitudinal_d_pC_per_N": 14.0, "largest_shear_d_pC_per_N": 18.2, "size_of_hydrostatic_d_pC_per_N": 10.4, "largest_longitudinal_g_mV_m_per_N": 62.9, "largest_thickness_coupling_k2_percent": 1.4, "largest_shear_thickness_coupling_k2_percent": 1.4, "largest_clamped_film_e31f_C_per_m2": 0.25, "largest_harvesting_figure_GPa": 0.29, "e_C_per_m2": {"e11": 0.31, "e12": 0.1, "e13": -0.03, "e15": -0.07, "e24": -0.01, "e26": 0.26, "e31": -0.15, "e32": -0.16, "e33": -0.4, "e35": -0.05}, "d_pC_per_N": {"d11": 13.9, "d12": -3.7, "d13": -3.7, "d15": -2.5, "d24": -1.2, "d26": 7.4, "d31": -0.5, "d32": -0.7, "d33": -7.0, "d35": -1.9}, "elastic_constants_GPa": {"C11": 35.3, "C12": 31.8, "C13": 15.8, "C22": 78.8, "C23": 12.4, "C33": 54.8, "C44": 18.2, "C55": 21.0, "C66": 35.9, "C15": -0.6, "C25": 1.0, "C35": 1.2, "C46": 1.7}}, "structure": {"cell": {"a": 4.579, "b": 4.039, "c": 11.367, "beta": 90.19}, "sites": [["Sn", "1a", 0, 0, 0], ["Sn", "1a", 0.2706, 0, 0.4906], ["Sn", "1b", 0.4959, 0.5, 0.7297], ["Ge", "1b", 0.7556, 0.5, 0.2351], ["Se", "1a", 0.3972, 0, 0.2528], ["Se", "1a", 0.8991, 0, 0.7574], ["Se", "1b", 0.4025, 0.5, 0.9668], ["Se", "1b", 0.8691, 0.5, 0.4547]], "relaxed_in": "r²SCAN+rVV10", "starting_structure": "a calculated one from the Open Quantum Materials Database"}, "ground_state": {"method": "r²SCAN+rVV10", "program": "dft", "energy_above_hull_meV_per_atom": 14, "magnetic_order": "none"}, "notes_on_the_results": {"notes": ["The longitudinal e is largest in size along (x, y, z) = (0.16, 0.00, 0.99), at −0.41 C/m². Of that, −0.10 comes from the electrons with the atoms held, and −0.31 from the atoms' shifts, to which the vibration at 137 cm⁻¹ (67% Se and 31% Sn, by kinetic energy) gives −0.99.", "A plate's most nearly longitudinal thickness vibration has a coupling k² of up to 1.4%, with the plate's normal along (x, y, z) = (−0.99, 0.00, 0.11). Along it, the static permittivity with the cell held is 24.5, and the stiffness against stretching is 36 GPa. A shear thickness vibration's k² is up to 1.4%, with the normal along (x, y, z) = (0.88, 0.00, 0.48). Its motion is along (x, y, z) = (−0.69, 0.00, 0.73), with an e of 0.23 C/m² in size and a stiffness at zero field of 15.4 GPa. The static permittivity along that normal is 27.1.", "In a film that its substrate holds in the plane, the transverse coefficient e₃₁,f, which is the charge on its faces for a stretch in the plane, is up to 0.25 C/m² in size, with the film's normal along (x, y, z) = (−0.64, 0.00, 0.77). With that normal, e₃₁,f is −0.25 C/m² for a stretch along (x, y, z) = (0.77, 0.00, 0.64), against −0.05 for one across that. Of the −0.25, −0.08 comes from the electrons with the atoms held, and −0.17 from the atoms' shifts, to which the vibration at 152 cm⁻¹ (72% Se and 28% Sn, by kinetic energy) gives −0.41. The harvesting figure e₃₁,f²/ε is up to 0.29 GPa, with the normal along (x, y, z) = (−0.64, 0.00, 0.77), where the film's relative permittivity is 24.5.", "In size, the largest longitudinal d is 14.0 pC/N, along (x, y, z) = (−1.00, 0.00, 0.06). The largest voltage coefficient g of a plate with electrodes on its faces, which is d over the free crystal's permittivity, both along its normal, is 62.9 mV m/N, along (x, y, z) = (−1.00, 0.00, 0.10). The largest shear coefficient of any cut is 18.2 pC/N in size, with the field along (x, y, z) = (0.81, 0.00, 0.59), and the shear in a plane that contains the field. The hydrostatic coefficient, which is the polarisation that an equal pressure on all sides gives, is 10.4 pC/N in size.", "A run warned that its k-mesh is coarse for the Berry phase, since the states at two neighbouring points overlap by only 0.77. So e and the figures that follow from it may be off, by an amount that we haven't tested.", "The remaining notes are on the crystal's structure and ground state.", "At its size, the gap in r²SCAN+rVV10 is typically 20 to 40% too narrow, by our tests, and can be under half the real one."]}, "run_times": {"this_property": ["r²SCAN+rVV10 finite-difference Γ-point phonons with their ground state (8 atoms, 100 k-points): 87 s on 16 vCPUs (AMD EPYC).", "r²SCAN DFPT permittivity and Born charges with their ground state (8 atoms, 100 k-points, 840-point k-mesh for the density and further k-points of its own for the field's response): 3.2 min on 16 vCPUs (AMD EPYC).", "r²SCAN+rVV10 single point with Berry-phase polarisation, 5 runs (8 atoms, 168 k-points): 34 to 57 s each on 4 vCPUs (Intel Xeon), summing to 3.8 min.", "r²SCAN+rVV10 single point with Berry-phase polarisation, 4 runs (8 atoms, 168 k-points): 7 to 24 s each on 16 vCPUs, summing to 51 s.", "Together these used 1.7 vCPU-hours."]}}